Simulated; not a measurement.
{"formula": "CrCl2", "space_group": "Pnnm", "property": "a structure, formation energy and energy above competing phases from up to four learned potentials", "method": {"name": "a look by learned potentials, starting from the crystal as relaxed in r²SCAN+U (U = 1 eV on Cr)", "program": "UPET 0.3.1; MACE 0.3.16; ASE 3.30", "run_in": "the learned potential PET-OMATPES", "as_run": ["Learned potentials relaxed the crystal again, with its symmetry kept, so the structure and all values here come from their relaxations and not from DFT's. They give no moments and no gap. This is PET-OMATPES's structure."], "in_general": "Up to four learned potentials, and not DFT, relax the crystal, its elements and its likeliest competing phases: PET-MAD 1.6 and PET-OMATPES, which learned r²SCAN, and PET-OMat and MACE-MPA-0, which learned PBE. The first that suits it gives the values. None has dispersion or tells magnetic orders apart. For nine in ten dense, nonmagnetic crystals, volume was within 1% of r²SCAN's, and energy above competing phases within 25 meV per atom. ASE relaxes each structure, and our own scripts compare their energies. A gas is taken as a solid, with a fixed correction to r²SCAN's gas in the potentials that learned that functional."}, "notes": ["potential | learned from | space group | volume (Å³ per atom) | formation energy (eV per atom) | height above the lowest mixture (meV per atom) | height above the formula's lowest other listed structure (meV per atom)", "Fixed settings of the potentials' relaxations of a crystal and its competing phases, unless a run says otherwise: BFGS moves the atoms and the cell together, in steps of up to 0.15 Å, until the forces are under 0.003 eV/Å or ten energies in a row lie within 0.04 meV per atom. It stops after 300 steps, or fewer in a cell of over 20 atoms, and has then settled only if its energy moved by under 2 meV per atom in the last fifth of those steps."], "structure": {"cell": {"a": 6.046, "b": 6.71, "c": 3.472}, "sites": [["Cr", "2a", 0, 0, 0], ["Cl", "4g", 0.2765, 0.3607, 0]], "relaxed_in": "r²SCAN+U (U = 1 eV on Cr)", "starting_structure": "a measured one from the Crystallography Open Database"}, "values": {"volume_in_a_learned_potential_at_its_own_relaxed_structure_in_Å³_per_atom": 23.21, "formation_energy_in_a_learned_potential_at_its_own_relaxed_structures_in_eV_per_atom": -1.473, "energy_above_competing_phases_in_a_learned_potential_at_its_own_relaxed_structures_in_meV_per_atom": -76}, "notes_on_the_results": {"notes": ["Learned potentials relaxed the crystal again, with its symmetry kept, so the structure and all values here come from their relaxations and not from DFT's. They give no moments and no gap. This is PET-OMATPES's structure.", "Relaxed CrCl₂: space group Pnnm, 6 atoms in the primitive cell, 23.21 Å³ per atom, 2.93 g/cm³", "{\"group\": \"Pnnm\", \"cell\": {\"a\": 6.031, \"b\": 6.625, \"c\": 3.486}, \"sites\": [[\"Cr\", \"2a\", 0, 0, 0], [\"Cl\", \"4g\", 0.2814, 0.3546, 0]]}", "Neighbours: Cr has 6 Cl (4 at 2.39 and 2 at 2.90 Å) [CrCl₆ octahedron, uneven bonds, angles 86 to 94°]. Cl has 3 Cr (2 at 2.39 and 1 at 2.90 Å, the nearest two 94° apart). The shortest Cr–Cr distance is 3.49 Å.", "PET-OMATPES | r²SCAN | Pnnm | 23.21 | −1.473 | −76 | −8", "PET-OMat | PBE | Pnnm | 25.26 | −0.939 | 71 | −1", "MACE-MPA-0 | PBE | Pnnm | 26.27 | −0.926 | 78 | −5", "Each potential's energies are on its own scale. It relaxed the elements too, and the listed phases that were likeliest to compete: 3 compounds of other formulas and 2 other structures of this formula. In PET-OMATPES the energy above these competing phases is −76 meV per atom, which is the height above the mixture.", "PET-MAD is left out, since it learned from calculations without spin. Given the above, the following numbers count as no result, and can be far off. PET-MAD gave a volume of 17.43 Å³ per atom, a formation energy of −0.726 eV per atom, a height of 152 meV per atom above the lowest mixture and a height of 2 meV per atom above the formula's lowest other listed structure.", "In PET-OMATPES, PET-OMat and MACE-MPA-0, the lowest mixture is 89% CrCl₃ (from the Materials Project, space group C2/m) and 11% elemental Cr (space group Im-3m), by atoms. In PET-MAD, it is 89% CrCl₃ (from the Materials Project, space group P3_212) and 11% elemental Cr (space group Im-3m), by atoms. In PET-OMATPES and MACE-MPA-0, the formula's lowest other listed structure is CrCl₂ (structure by analogy, space group Cmc2_1). In PET-OMat, it is CrCl₂ (structure by analogy, space group C2/m). In PET-MAD, it is CrCl₂ (structure by analogy, space group R-3m, relaxed from C2/m).", "PET-OMATPES learned plain r²SCAN, with no Hubbard U and no fitted references, so its energies aren't on the scale of a ground state in r²SCAN+U. In PET-OMat and MACE-MPA-0, which learned PBE, the volume is at least 8% larger than in PET-OMATPES, which learned r²SCAN, where about 2% is usual.", "Relaxing the crystal took 19 steps in PET-OMATPES (from PET-OMat's result), 19 steps in PET-OMat and 26 steps in MACE-MPA-0."]}, "run_times": {"this_calculation": ["The learned potentials MACE-MPA-0, PET-MAD, PET-OMat and PET-OMATPES, relaxation in each, 10 runs: from 23 s (1 atom) to 56 s (24 atoms) on 4 vCPUs (AMD EPYC), summing to 5.6 min."]}}